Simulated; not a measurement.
{"formula": "La2CoTiO6", "space_group": "P2_1/c", "property": "band gap", "method": {"name": "HSE06, without phonons or spin–orbit coupling", "program": "dft", "known_error": "In our tests on 44 magnetic insulators of 3d metals, HSE06 missed the measured gap, mostly an edge of absorption, by 0.7 eV on average, and was usually too wide."}, "notes": ["Whether the gap is direct is judged in the zone of the magnetic cell, which is twice as large as the crystal's primitive cell and folds its bands.", "Excitations within a partly filled d shell can absorb light far below this gap.", "The remaining notes are on the crystal's structure and ground state.", "r²SCAN+U can choose the wrong magnetic order, or give one to a crystal that really has none."], "caution": "The crystal's structure or ground state is in some doubt; see the notes after the results.", "values": {"band_gap_eV": 3.83, "gap_type": "indirect", "least_direct_gap_eV": 3.92, "sizes_of_the_largest_moments_within_atomic_spheres_μB": {"Co": 2.62}}, "measured": ["Measured: ordered moment 2.88 μB (for Co, 1.5 K, neutron powder diffraction)."], "structure": {"cell": {"a": 5.561, "b": 5.64, "c": 9.644, "beta": 125.1}, "sites": [["La", "4e", 0.2578, 0.0412, 0.7494], ["Co", "2a", 0, 0, 0], ["Ti", "2d", 0.5, 0, 0.5], ["O", "4e", 0.1771, 0.0213, 0.2587], ["O", "4e", 0.2614, 0.7025, 0.0418], ["O", "4e", 0.3445, 0.2192, 0.0452]], "relaxed_in": "r²SCAN+U (U = 2.3 eV on Co and 1.4 eV on Ti)", "starting_structure": "a calculated one from the Open Quantum Materials Database"}, "ground_state": {"method": "r²SCAN+U", "program": "dft", "energy_above_hull_meV_per_atom": 0, "band_gap_eV": 2.97, "magnetic_order": "antiferromagnetic"}, "notes_on_the_results": {"notes": ["The remaining notes are on the crystal's structure and ground state.", "Learned potentials relaxed some other structures of this formula and put them higher, and DFT didn't calculate them, so one may still be lower."]}, "run_times": {"this_property": ["HSE06 single point with band energies (40 atoms, 18 k-points, bands at 3 k-points, spin-polarised): 2.5 min on 32 vCPUs (AMD EPYC)."]}}